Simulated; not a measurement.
{"formula": "LaHf5", "space_group": "P-62m", "property": "relaxed structure and formation energy", "method": {"name": "r²SCAN", "program": "dft", "known_error": "On alloys and other crystals with few anions or none in our tests, it missed measured formation enthalpies by 0.05 eV per atom and volumes by 1.5% on average. Its competing phases and elements may have used any of our builds. Put on one zero, their energies agreed within 0.13 meV per atom in nine of ten, but about one magnetic run in fifty ended in another state."}, "notes": ["A learned potential took the relaxation's first steps, and DFT finished it. No distortion of lower symmetry was looked for, except any that an order of spins or orbitals brings, so the crystal may be unstable against one.", "The values with spin–orbit coupling rest on a further run, with no atom moved. All the others leave it out.", "The hull is built from a list of measured and predicted phases of these elements, in the same method. Most of those were relaxed by a learned potential and then loosely by DFT, which in a few left the potential's cell as it was.", "In our tests the cohesive energies of 22 transition metals missed by 0.4 eV per atom on average, and a compound carries its elements' errors in proportion.", "The states at the Fermi level are averaged over about 0.1 eV.", "A label such as Hf1 counts that element's sites, in the structure's order.", "The formation energy is relative to double hcp La and hcp Hf.", "Our list of phases has no other structure of this formula, so none was compared."], "values": {"formation_energy_eV_per_atom": 0.16, "energy_above_hull_meV_per_atom": 160, "cohesive_energy_eV_per_atom": 5.8, "band_gap_eV": 0.0, "states_at_fermi_level_per_eV_per_atom": 0.86, "unenhanced_sommerfeld_coefficient_mJ_per_K2_per_mol_of_atoms": 2.02, "density_g_per_cm3": 11.76, "volume_Å3_per_atom": 24.27, "magnetic_order": "none", "formation_energy_with_spin_orbit_eV_per_atom": 0.162, "band_gap_with_spin_orbit_eV": 0.0, "states_at_fermi_level_with_spin_orbit_per_eV_per_atom": 0.87, "dimensions_of_bonding": 3, "is_polar": false, "nearest_neighbours_Å": {"Hf–Hf": 3.13, "La–Hf": 3.28}, "neighbours": {"La": "12 Hf (6 at 3.28 and 6 at 3.33 Å) [anticuboctahedron]", "Hf1": "9 Hf (6 at 3.17 and 3 at 3.28 Å) and 3 La at 3.28 Å [anticuboctahedron]", "Hf2": "10 Hf (4 at 3.13, 4 at 3.17 and 2 at 3.60 Å) and 2 La at 3.33 Å [anticuboctahedron]"}, "lowest_mixture_of_other_formulas": [{"formula": "Hf", "share_of_atoms": 0.833}, {"formula": "La", "share_of_atoms": 0.167}], "energy_above_that_mixture_meV_per_atom": 160}, "structure": {"cell": {"a": 5.683, "c": 5.206}, "sites": [["La", "1a", 0, 0, 0], ["Hf", "2c", "1/3", "2/3", 0], ["Hf", "3g", 0.3661, 0, 0.5]], "relaxed_in": "r²SCAN", "before_relaxation": {"source": "a calculated one from the Open Quantum Materials Database", "space_group": "P-62m", "cell": {"a": 5.668, "c": 5.204}, "sites": [["La", "1a", 0, 0, 0], ["Hf", "2c", "1/3", "2/3", 0], ["Hf", "3g", 0.3626, 0, 0.5]]}}, "notes_on_the_results": {"notes": ["No lower state came from starting with parallel or opposed spins."]}, "run_times": {"relaxation_and_ground_state": ["The learned potential PET-MAD, first guess at the structure, which DFT may not use (6 atoms): 15 s on 4 vCPUs (AMD EPYC).", "r²SCAN single point, 10 runs (6 atoms): from 11 s (252 k-points, light settings) to 59 s (252 k-points, spin-polarised, light settings) on 4 vCPUs (Intel Xeon), summing to 4.6 min.", "r²SCAN relaxation (6 atoms, 7×7×7 k-mesh, 5 steps): 52 s on 4 vCPUs (Intel Xeon).", "r²SCAN single point with band energies (6 atoms, 392 k-points, bands at 147 k-points): 36 s on 4 vCPUs (Intel Xeon).", "r²SCAN single point with density of states (6 atoms, 150 k-points, 1,200-point k-mesh for the density of states): 26 s on 4 vCPUs (Intel Xeon).", "r²SCAN+SOC single point with density of states (6 atoms, 150 k-points, 1,200-point k-mesh for the density of states): 32 s on 16 vCPUs (Intel Xeon).", "Together these used 35 vCPU-minutes."]}}